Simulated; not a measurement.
{"formula": "MnTe2O5", "space_group": "Pbcn", "property": "vacancy", "of": {"defect": "Mn vacancy", "charge": 0}, "method": {"name": "r²SCAN+U (U = 1.7 eV on Mn) supercell, relaxed in a fixed cell", "program": "dft", "known_error": ""}, "notes": ["It is in an antiferromagnetic supercell of 128 atoms that repeats every 13.2 Å.", "With a U, the energy of elemental Mn has a shift that is fitted to measured formation enthalpies.", "In the compound the chemical potential of Mn is at most its element's, and wherever it is lower, the vacancy costs less by as much.", "Only the neutral defect was calculated, though in a crystal with a gap a charged one may cost less.", "The values leave out spin–orbit coupling.", "The remaining notes are on the crystal's structure and ground state.", "A real form can lie above another if it is made at high pressure or temperature. DFT can also misrank two forms, as r²SCAN puts rutile above anatase, and hcp Co above bcc.", "In our tests on oxides of divalent Mn or Ni, the gap in r²SCAN with a U was mostly too narrow, by up to 1.8 eV.", "r²SCAN+U can choose the wrong magnetic order, or give one to a crystal that really has none."], "values": {"formation_energy_with_its_atom_put_in_its_element_eV": 4.72, "element_as": "Mn's fitted energy", "change_of_net_moment_muB": 7.0}, "structure": {"cell": {"a": 7.362, "b": 10.95, "c": 6.164}, "sites": [["Mn", "4c", 0, 0.0572, 0.25], ["Te", "8d", 0.1316, 0.3445, 0.0163], ["O", "4c", 0, 0.4347, 0.25], ["O", "8d", 0.1554, 0.0656, 0.5488], ["O", "8d", 0.1935, 0.2101, 0.1876]], "relaxed_in": "r²SCAN+U (U = 1.7 eV on Mn)", "starting_structure": "a measured one from the Crystallography Open Database"}, "ground_state": {"method": "r²SCAN+U", "program": "dft", "energy_above_hull_meV_per_atom": 13, "magnetic_order": "antiferromagnetic"}, "notes_on_the_results": {"notes": ["Relaxing moves the nearest atoms: 6 O by 0.18 to 0.37 Å outwards. The distances that shorten by 0.4 Å or more, to under 3.6 Å, are 4 O–O from 3.39 to 2.89 Å.", "The crystal's gap in r²SCAN+U is 2.19 eV, and the vacancy leaves 2.0 empty states in it, about 0.6 eV above the valence band.", "If Mn's charge in the crystal is +2, as was assumed, its vacancy leaves two holes. A U can hold them on single atoms, so relaxations were started with them on chosen atoms, and with none chosen. In the lowest, they go mainly to 2 Mn at 3.3 Å from the empty site. The moment within those atoms' spheres is 3.4 μB, against 4.2 in the crystal. Every start ended in that state. No start put a lone hole on a single anion. Other placements may be lower.", "A learned potential (PET-OMat) gave DFT its first guess, and found no other low minimum by pushing the atoms around this vacancy. Four further starting structures for DFT had a new bond between two of the vacancy's anions, or one anion moved into the empty site. Those gave no clearly lower form. Also relaxed: the same site from a starting structure with an anion in the empty site, 0.12 eV higher (its largest move is O's 0.64 Å).", "The remaining notes are on the crystal's structure and ground state.", "Another structure of this formula, a measured one (COD 9009835) in space group P4_2/nbc, lies 10 meV per atom below the crystal."]}, "run_times": {"this_property": ["The learned potential PET-OMat, relaxations of a supercell with a vacancy (127 atoms, 1 defect position): 3.5 min on 16 vCPUs (AMD EPYC).", "r²SCAN+U relaxation in a fixed cell, 16 runs (4 k-points, spin-polarised): from 2.2 min (128 atoms, 7 steps) to 16 min (127 atoms, 20 steps) on 16 vCPUs, summing to 2.3 h.", "r²SCAN+U single point, 4 runs (spin-polarised): from 12 s (32 atoms, 16 k-points) to 2.2 min (127 atoms, 2×2×2 k-mesh) on 16 vCPUs (AMD EPYC), summing to 4.4 min.", "Together these used 38 vCPU-hours.", "Its runs, timed or not, include those on the perfect crystal, but not any shared ones behind its element's energy."]}}